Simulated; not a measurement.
{"formula": "Na2BaTiO4", "space_group": "I-42m", "property": "lattice thermal conductivity", "of": {"temperature_K": 600}, "method": {"name": "the phonons' Boltzmann equation by relaxation times, with three-phonon and isotope scattering, and wave-like tunnelling between branches, on forces from r²SCAN", "program": "The DFT code and phono3py 4.13, with our own scripts for the force constants", "known_error": "In our tests near 300 K, some in PBEsol, crystals that were too anharmonic for this method or had imaginary modes came out at 0.3 to 4 times the measured value."}, "notes": ["The crystal is taken as perfectly ordered, and any mixing of its elements on one kind of site, as in a solid solution, would usually lower the conductivity, and greatly if their masses differ widely.", "Wavevectors q are in the reciprocal axes of the conventional cell.", "The remaining notes are on the crystal's structure and ground state.", "In a wide-gap oxide of Ti, V, Nb, Ta, Mo or W, the gap in r²SCAN is typically 0 to 15% below the measured edge of absorption, by our tests."], "caution": "Some of these results are doubtful; see the notes after them.", "values": {"conductivity_W_per_m_K": null}, "structure": {"cell": {"a": 5.813, "c": 7.174}, "sites": [["Na", "4d", 0, 0.5, 0.25], ["Ba", "2a", 0, 0, 0], ["Ti", "2b", 0, 0, 0.5], ["O", "8i", 0.1833, 0.1833, 0.3559]], "relaxed_in": "r²SCAN", "starting_structure": "a calculated one from the Alexandria database"}, "ground_state": {"method": "r²SCAN", "program": "dft", "energy_above_hull_meV_per_atom": 7, "magnetic_order": "none"}, "notes_on_the_results": {"notes": ["The conductivity isn't settled, since the fitted force constants give imaginary phonons, among them a long sound wave of 13i cm⁻¹ at q = (1/6, 0, 0) (in the Brillouin zone of I-42m), moving the atoms mostly perpendicular to c, with 45% of its kinetic energy on Ba, 23% on O, 17% on Na and 16% on Ti, so the crystal may be unstable at 0 K in this method, though the error from the fit or the k-points can be as large in a soft mode.", "With the imaginary modes simply left out, phono3py gives 1.6 W/(m K) at 600 K, as a mean over directions, with principal values from 1.2 to 1.8. That is by relaxation times and tunnelling, and without four-phonon scattering. It may be far off, and counts as no value. In our test in DFT, five real crystals with modes of up to 110i cm⁻¹ came out at 0.3 to 1.9 times their measured conductivities.", "A separate calculation of its harmonic spectrum, by frozen waves, found no imaginary mode at its own wavevectors."]}, "run_times": {"this_property": ["Drawing of randomly displaced supercells: 1 s on 4 vCPUs (AMD EPYC).", "r²SCAN single point, 130 runs: from 11 s (24 atoms, 12 k-points) to 36 s (40 atoms, 9 k-points) on 4 vCPUs (Intel Xeon), summing to 44 min.", "r²SCAN single point, 14 runs (40 atoms, 12 k-points): 7 to 18 s each on 16 vCPUs, summing to 2.9 min.", "r²SCAN DFPT permittivity and Born charges with their ground state (8 atoms, 72 k-points, further k-points of its own for the field's response): 16 s on 4 vCPUs (Intel Xeon).", "phono3py, harmonic phonons, after a fit of force constants to given forces (8 atoms, 1,458 q-points): 19 s on 16 vCPUs (Intel Xeon).", "phono3py, phonon Boltzmann transport by relaxation times with three-phonon scattering, after a fit of force constants to given forces (8 atoms, 1,458 q-points): 75 s on 16 vCPUs (Intel Xeon).", "Together these used 4.1 vCPU-hours."]}}